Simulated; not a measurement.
{"formula": "ScZr2", "space_group": "Cmcm", "property": "shifts of the vibrations at Γ with pressure", "method": {"name": "harmonic modes at Γ, from force constants by perturbation theory in r²SCAN, in cells with 2% less and more volume, with the shape and atoms relaxed", "program": "The DFT code, with our own scripts for the modes and their slopes", "known_error": "In our only test on a metal, Sb, the slope was nearly twice the measured one, while in 14 insulators without moments, half of 62 measured slopes, all under 10 cm⁻¹ per GPa, were met within 0.4."}, "notes": ["A Grüneisen parameter is −d ln ν/d ln V, and a slope is that times the frequency over the bulk modulus, both at zero pressure and 0 K.", "In our tests, two codes' Grüneisen parameters differed by up to 0.15 for lines above 170 cm⁻¹, and mostly by up to 0.4 for those from 90 to 150, and none under 90 was compared. For a line near 90 cm⁻¹ that pressure softens fast, they were −5.9 and −4.4.", "In our tests on 20 non-magnetic metals in r²SCAN, 1.5 times the k-points along each axis changed the highest line's Grüneisen parameter by 3% or less in 18, and by 10 and 14% in the other two.", "The k-points can move a metal's low modes far: in our tests a denser mesh raised one by half in one metal, and made a large imaginary one real in another."], "caution": "Some of these results are doubtful; see the notes after them.", "values": {"highest_mode_slope_cm-1_per_GPa": 3.4, "highest_mode_gruneisen_parameter": 1.3, "least_gruneisen_parameter_of_modes_from_50_cm-1": -0.2, "modes": [{"frequency_cm-1": 100, "symmetry": "Ag", "allowed_in": "Raman", "gruneisen_parameter": -0.2, "slope_cm-1_per_GPa": -0.3, "kinetic_energy_and_motion": "Zr 93%"}, {"frequency_cm-1": 101, "symmetry": "B1g", "allowed_in": "Raman", "gruneisen_parameter": 0.0, "slope_cm-1_per_GPa": 0.0, "kinetic_energy_and_motion": "Zr 90%"}, {"frequency_cm-1": 127, "symmetry": "B3g", "allowed_in": "Raman", "gruneisen_parameter": 2.4, "slope_cm-1_per_GPa": 3.8, "kinetic_energy_and_motion": "Zr 95%"}, {"frequency_cm-1": 136, "symmetry": "B2u", "allowed_in": "infrared", "gruneisen_parameter": 1.5, "slope_cm-1_per_GPa": 2.5, "kinetic_energy_and_motion": "Zr 88%"}, {"frequency_cm-1": 138, "symmetry": "B2g", "allowed_in": "Raman", "gruneisen_parameter": 1.0, "slope_cm-1_per_GPa": 1.6, "kinetic_energy_and_motion": "Zr 100%"}, {"frequency_cm-1": 139, "symmetry": "Au", "allowed_in": "neither Raman nor infrared", "gruneisen_parameter": 1.1, "slope_cm-1_per_GPa": 1.9, "kinetic_energy_and_motion": "Zr 100%"}, {"frequency_cm-1": 140, "symmetry": "Ag", "allowed_in": "Raman", "gruneisen_parameter": 1.4, "slope_cm-1_per_GPa": 2.3, "kinetic_energy_and_motion": "Zr 83%, Sc 17%"}, {"frequency_cm-1": 143, "symmetry": "B3u", "allowed_in": "infrared", "gruneisen_parameter": 1.3, "slope_cm-1_per_GPa": 2.3, "kinetic_energy_and_motion": "Zr 86%"}, {"frequency_cm-1": 144, "symmetry": "B1g", "allowed_in": "Raman", "gruneisen_parameter": 0.9, "slope_cm-1_per_GPa": 1.6, "kinetic_energy_and_motion": "Zr 79%, Sc 21%"}, {"frequency_cm-1": 151, "symmetry": "B1u", "allowed_in": "infrared", "gruneisen_parameter": 0.9, "slope_cm-1_per_GPa": 1.8, "kinetic_energy_and_motion": "Sc 80%, Zr 20%"}, {"frequency_cm-1": 186, "symmetry": "B3g", "allowed_in": "Raman", "gruneisen_parameter": 1.59, "slope_cm-1_per_GPa": 3.6, "kinetic_energy_and_motion": "Sc 95%"}, {"frequency_cm-1": 189, "symmetry": "B1g", "allowed_in": "Raman", "gruneisen_parameter": 1.06, "slope_cm-1_per_GPa": 2.5, "kinetic_energy_and_motion": "Sc 70%, Zr 30%"}, {"frequency_cm-1": 192, "symmetry": "B2u", "allowed_in": "infrared", "gruneisen_parameter": 1.05, "slope_cm-1_per_GPa": 2.5, "kinetic_energy_and_motion": "Sc 68%, Zr 32%"}, {"frequency_cm-1": 207, "symmetry": "B3u", "allowed_in": "infrared", "gruneisen_parameter": 1.34, "slope_cm-1_per_GPa": 3.4, "kinetic_energy_and_motion": "Sc 67%, Zr 33%"}, {"frequency_cm-1": 213, "symmetry": "Ag", "allowed_in": "Raman", "gruneisen_parameter": 1.3, "slope_cm-1_per_GPa": 3.4, "kinetic_energy_and_motion": "Sc 75%, Zr 25%"}], "bulk_modulus_GPa": 82, "percent_change_of_axes_for_1_percent_of_volume": {"a": 0.36, "b": 0.33, "c": 0.31}}, "structure": {"cell": {"a": 9.845, "b": 5.637, "c": 5.123}, "sites": [["Sc", "4c", 0, 0.1702, 0.25], ["Zr", "8g", 0.1685, 0.6657, 0.25]], "relaxed_in": "r²SCAN", "starting_structure": "a calculated one from the Open Quantum Materials Database"}, "ground_state": {"method": "r²SCAN", "program": "dft", "energy_above_hull_meV_per_atom": 8, "magnetic_order": "none"}, "notes_on_the_results": {"notes": ["If it's really a metal, free electrons largely hide the infrared lines.", "A separate calculation of its harmonic spectrum, by frozen waves, found no imaginary mode at its own wavevectors."]}, "run_times": {"this_property": ["r²SCAN relaxation in a fixed cell, 6 runs (6 atoms, 640 k-points): from 9 s (2 steps) to 66 s (4 steps) on 16 vCPUs (Intel Xeon), summing to 2.1 min.", "r²SCAN DFPT Γ-point phonons with their ground state, 3 runs (6 atoms, 640 k-points): 5.8 to 7.0 min each on 16 vCPUs (Intel Xeon), summing to 19 min.", "Together these used 5.6 vCPU-hours."]}}